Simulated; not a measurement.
{"formula": "C26H30O19", "space_group": "C2", "property": "Bader charges", "method": {"name": "r²SCAN+rVV10, with Bader's analysis of the density", "program": "our DFT code", "known_error": "In our tests on over 100 crystals, our DFT code's and VASP's mean charges of an element differed by 0.01 e in the median, and by about 0.3 e at most, in perchlorates, where our DFT code's match a calculation with all the electrons."}, "notes": ["Sites are numbered by element in the order of the structure's list, and are given only where an element's atoms differ by 0.05 e or more.", "A Bader charge is not an oxidation state: in a salt it's usually smaller, and in an alloy it also counts how the atoms share the space.", "Our own script averages the atoms' charges, and gives any maximum of the density on a bond between two like atoms of a non-metal or metalloid to those atoms.", "The remaining notes are on the crystal's structure and ground state.", "In a crystal of molecules, the gap in r²SCAN+rVV10 was typically 35 to 45% narrower than by G₀W₀ in our tests."], "values": {"mean_charges_e": {"C": 0.49, "H": 0.33, "O": -1.19}, "charges_of_unlike_sites_e": {"C1": 0.0, "C2": 0.44, "C3": 0.49, "C4": 0.59, "C5": 0.57, "C6": 0.6, "C7": 0.57, "C8": 0.02, "C9": 0.52, "C10": 0.01, "C11": 0.48, "C12": 1.57, "C13": 0.52, "H1": 0.64, "H2": 0.05, "H3": 0.63, "H4": 0.62, "H5": 0.07, "H6": 0.65, "H7": 0.08, "H8": 0.04, "H9": 0.63, "H10": 0.65, "H11": 0.1, "H12": 0.04, "H13": 0.63, "H14": 0.04, "H15": 0.06, "O1": -1.26, "O2": -1.17, "O3": -1.21, "O4": -1.18, "O5": -1.22, "O6": -1.11, "O7": -1.2, "O8": -1.14, "O9": -1.25, "O10": -1.19}, "mean_basin_volumes_Å3": {"C": 7.4, "H": 4.1, "O": 15.8}}, "structure": {"cell": {"a": 8.016, "b": 11.472, "c": 13.734, "beta": 96.15}, "sites": [["C", "4c", 0.011, 0, 0.2809], ["C", "4c", 0.0102, 0.7991, 0.3421], ["C", "4c", 0.0189, 0.8748, 0.2528], ["C", "4c", 0.0316, 0.2351, 0.3365], ["C", "4c", 0.0329, 0.672, 0.3169], ["C", "4c", 0.0481, 0.2023, 0.7556], ["C", "4c", 0.0564, 0.0851, 0.7836], ["C", "4c", 0.0884, 0.0329, 0.3734], ["C", "4c", 0.084, 0.6386, 0.7744], ["C", "4c", 0.0999, 0.1505, 0.401], ["C", "4c", 0.0939, 0.7296, 0.8559], ["C", "4c", 0.1661, 0.9441, 0.4398], ["C", "4c", 0.2413, 0.7065, 0.9315], ["H", "4c", 0.0045, 0.4915, 0.9413], ["H", "4c", 0.0233, 0.73, 0.1092], ["H", "4c", 0.0278, 0.4708, 0.7671], ["H", "4c", 0.0926, 0.5776, 0.4353], ["H", "4c", 0.1108, 0.8122, 0.6292], ["H", "4c", 0.1108, 0.3745, 0.4104], ["H", "4c", 0.1366, 0.8577, 0.2207], ["H", "4c", 0.1632, 0.6588, 0.3012], ["H", "4c", 0.1423, 0.9781, 0.8813], ["H", "4c", 0.1635, 0.2601, 0.8798], ["H", "4c", 0.1638, 0.175, 0.4715], ["H", "4c", 0.1426, 0.2093, 0.1036], ["H", "4c", 0.1704, 0.3505, 0.0035], ["H", "4c", 0.2095, 0.6273, 0.7508], ["H", "4c", 0.2303, 0.6199, 0.9628], ["O", "2a", 0, 0.4435, 0], ["O", "4c", 0.0077, 0.5984, 0.6072], ["O", "4c", 0.0334, 0.3509, 0.3533], ["O", "4c", 0.0304, 0.533, 0.8155], ["O", "4c", 0.1108, 0.2877, 0.8149], ["O", "4c", 0.1193, 0.8432, 0.8166], ["O", "4c", 0.1286, 0.0628, 0.8757], ["O", "4c", 0.1408, 0.8307, 0.4184], ["O", "4c", 0.2447, 0.4658, 0.484], ["O", "4c", 0.2522, 0.2897, 0.9913]], "relaxed_in": "r²SCAN+rVV10", "starting_structure": "a measured one from the Crystallography Open Database"}, "ground_state": {"method": "r²SCAN+rVV10", "program": "our DFT code", "energy_above_hull_meV_per_atom": 209, "magnetic_order": "none"}, "notes_on_the_results": {"notes": ["The basins leave out 2% of the cell, where the density is under 0.001 electrons per bohr³.", "The remaining notes are on the crystal's structure and ground state.", "Its volume ends 5% smaller than in the measured structure from which it began. The calculation leaves out thermal and zero-point expansion."]}, "run_times": {"this_property": ["Our DFT code, r²SCAN+rVV10 single point with Bader charges (75 atoms, 72 k-points): 65 s on 16 vCPUs (Intel Xeon)."]}}